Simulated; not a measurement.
{"formula": "MnO2", "space_group": "P4_2/mnm", "property": "refractive index and optical absorption", "method": {"name": "r²SCAN+U by independent particles, moved to HSE06's gap, without excitons, local fields, phonons or spin–orbit coupling", "program": "dft", "known_error": "We have no test on magnets, and in our tests on 54 other crystals with direct gaps over 1.2 eV, it missed the refractive index measured below the gap by 3% on average."}, "notes": ["The onsets share the error of HSE06's gap. In our tests on 44 magnetic insulators of 3d metals, HSE06 missed the measured gap, mostly an edge of absorption, by 0.7 eV on average, and was usually too wide.", "The remaining notes are on the crystal's structure and ground state.", "In our tests on oxides, the gap in r²SCAN with a U missed measured ones by 0.5 eV on average, and was about as often too wide as too narrow.", "r²SCAN+U can choose the wrong magnetic order, or give one to a crystal that really has none."], "caution": "Some of these results are doubtful; see the notes after them.", "structure": {"cell": {"a": 4.387, "c": 2.879}, "sites": [["Mn", "2a", 0, 0, 0], ["O", "4f", 0.3052, 0.3052, 0]], "relaxed_in": "r²SCAN+U (U = 1.7 eV on Mn)", "starting_structure": "a calculated one from the Materials Project"}, "values": {"refractive_index_at_long_wavelengths": 2.82, "electronic_permittivity": 7.94, "refractive_index_at_589_nm": 3.19, "refractive_index_at_589_nm_by_polarisation": {"across c": 3.19, "along c": 3.17}, "birefringence_at_long_wavelengths": 0.129, "birefringence_at_589_nm": 0.019, "abbe_number": null, "onset_of_direct_absorption_at_1_per_μm_eV": 2.31, "onset_above_band_gap_eV": 0.55, "onset_of_direct_absorption_at_10_per_μm_eV": 2.47, "direct_absorption_at_589_nm_per_μm": 0.23, "efficiency_of_an_ideal_solar_cell_0.5_μm_thick_by_direct_absorption_percent": 13.8}, "measured": ["Measured: refractive index 2.4 (pyrolusite, at 589 nm)."], "ground_state": {"method": "r²SCAN+U", "program": "dft", "energy_above_hull_meV_per_atom": 0, "magnetic_order": "antiferromagnetic"}, "notes_on_the_results": {"notes": ["Every transition is moved up by 1.04 eV, which makes the least direct gap 1.76 eV, as in HSE06. That is also its band gap.", "The transition across r²SCAN+U's least direct gap, at Γ, is forbidden or nearly so: its Kane energy 2|p|²/m is under 0.01 eV. The first transition at that point whose mean Kane energy is 1 eV or more lies 0.64 eV higher.", "Direct absorption that is under 1 per μm, but can still matter in a thick piece, begins at the least direct gap of 1.76 eV.", "Some polarisation reaches 1 per μm at 2.25 eV, and at 2.75 eV all of them do, a spread of 0.49 eV. By axis, it is first reached at 2.25 eV across c and 2.75 eV along c.", "Up to 9 eV, the mean ε₂, smoothed, has peaks of 3.6 at 2.6 eV, 15 at 4.2 eV, 9.9 at 5.1 eV and 9.7 at 6.6 eV.", "Light of 589 nm lies above the direct gap, so the index there is the real part of a complex one, which we haven't tested and which can change fast with the wavelength. The mean index rises by 0.3443 from 656 to 486 nm, for an Abbe number of 6.4, which doesn't count, since the crystal absorbs at or near those wavelengths.", "Sunlight (AM1.5G) offers 20.8 mA/cm² above the band gap of 1.76 eV, of which a film 500 nm thick on a mirror, with no reflection at its front, absorbs 10.4. With only the radiative loss of a perfect absorber with that gap, a film's efficiency would be 13.8%. That is as uncertain as the absorption near the edge.", "The shift exceeds the gap that it corrects, so the strength of the absorption near the edge is uncertain. Where that absorption is strong, the index is uncertain too, even at long wavelengths. In a magnet one shift for all transitions is crude, and those within an ion's own shell, which colour many such crystals, are missing.", "The remaining notes are on the crystal's structure and ground state.", "The crystal's relaxation began in space group Pnnm with 6 atoms in the primitive cell, and ended within 0.03 Å of the higher symmetry of space group P4_2/mnm."]}, "run_times": {"this_property": ["HSE06 single point with band energies (6 atoms, 175 k-points, bands at 4 k-points, spin-polarised): 11 s on 16 vCPUs (AMD EPYC).", "r²SCAN+U single point with independent-particle optics, 2 runs (6 atoms, 896 k-points, spin-polarised): 47 s (1 k-point for the optics, 18 empty bands) and 10 min (25 empty bands) on 4 vCPUs (AMD EPYC).", "Together these used 47 vCPU-minutes."]}}